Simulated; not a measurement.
{"formula": "ThRu4Sb12", "space_group": "Im-3", "property": "orbital make-up of the electronic states", "method": {"name": "r²SCAN, with Löwdin's projections of the states", "program": "our DFT code", "known_error": "In our tests on 61 crystals, our DFT code and VASP agreed within 0.05 eV on a centre and 1 point on a share nine times in ten, but another choice of orbitals often changes a share by 10 to 60% of itself, and typically moves a centre by 0.1 eV, or by 0.3 for an early metal's d and 0.7 for a metal's p."}, "notes": ["Our DFT code projects the states on free atoms' orbitals, made orthogonal by Löwdin's method, and our own script averages over energy, so counts and shares are approximate.", "A shell's centre is the mean energy of the middle 80% of its filled states, over all its element's atoms, and its marks are the means around their 10% and 90% points. Its count includes its share of the bonds, so a formally empty shell has one too.", "Energies are from the valence-band top, and states are counted down to −12 eV, or −17 for Th 6d, Sb 5s and Sb 5p. A shell may have gaps between its marks, so its centre is a mean and needn't be a level. Weight in a distant band can pull a mark far out, and the centre too.", "The shares of the highest filled and the lowest empty state are means over any states that are degenerate with them. Those within 0.3 eV can differ, since a flatter band nearby can outweigh that state.", "In reality the 5f states of Th are much changed by spin–orbit coupling and by correlation, which are left out, so their figures are only a rough guide.", "The rest of the states lies in shells that aren't named, such as most elements' outer s, or in no orbital, as between the atoms. Most metals' empty p shells aren't projected on, so their neighbours' counts and shares take in part of that weight.", "The d shell of Th is wide enough to take in part of the neighbours' states, so its weight in the filled states can be too high.", "The f shell of Th is empty in the free atom, so its count is mixed in from other states, and its weight in the filled states depends much on the projection.", "r²SCAN puts the empty f levels of Th too low, so their share of the lowest empty states can be too high.", "These states are calculated without spin–orbit coupling, which would split Sb 5p, Th 5f and Th 6d."], "caution": "The crystal's structure or ground state is in some doubt; see the notes after the results.", "structure": {"cell": {"a": 9.317}, "sites": [["Th", "2a", 0, 0, 0], ["Ru", "8c", 0.25, 0.25, 0.25], ["Sb", "24g", 0, 0.1573, 0.339]], "relaxed_in": "r²SCAN", "starting_structure": "a calculated one from the Alexandria database"}, "values": {"filled_shells": {"Th 6d": {"electrons_per_atom": 2.5, "centre_eV": -3.39, "lower_mark_eV": null, "upper_mark_eV": -1.1}, "Th 5f": {"electrons_per_atom": 0.7, "centre_eV": -1.45, "lower_mark_eV": -4.5, "upper_mark_eV": -0.6}, "Ru 4d": {"electrons_per_atom": 7.6, "centre_eV": -2.35, "lower_mark_eV": -4.9, "upper_mark_eV": -0.9}, "Sb 5s": {"electrons_per_atom": 1.6, "centre_eV": -9.48, "lower_mark_eV": -11.5, "upper_mark_eV": -5.2}, "Sb 5p": {"electrons_per_atom": 3.2, "centre_eV": -3.21, "lower_mark_eV": -6.9, "upper_mark_eV": -0.9}}, "shares_within_0.3_eV_of_the_valence_band_top_percent": {"Sb 5p": 59, "Th 5f": 18, "Ru 4d": 13, "Th 6d": 2, "Sb 5s": 1, "the rest": 7}, "shares_within_0.3_eV_of_the_conduction_band_bottom_percent": {"Sb 5p": 34, "Ru 4d": 23, "Th 6d": 19, "Sb 5s": 9, "Th 5f": 8, "the rest": 7}, "shares_of_the_highest_filled_state_percent": {"Sb 5p": 65, "Th 5f": 27, "the rest": 8}, "shares_of_the_lowest_empty_state_percent": {"Sb 5p": 32, "Ru 4d": 29, "Th 6d": 23, "Sb 5s": 8, "Th 5f": 2, "the rest": 6}}, "ground_state": {"method": "r²SCAN", "program": "our DFT code", "energy_above_hull_meV_per_atom": 0, "magnetic_order": "none"}, "notes_on_the_results": {"notes": ["Part of Th 6d lies far down, among the s bands, which pull its lower mark down to −9.3 eV, so that isn't given as a value.", "The remaining notes are on the crystal's structure and ground state.", "In r²SCAN, a gap as narrow as this crystal's is often half the real one, or less."]}, "run_times": {"this_property": ["Our DFT code, r²SCAN single point with density of states (17 atoms, 5×5×5 k-mesh, 9×9×9 k-mesh for the density of states): 26 s on 16 vCPUs (Intel Xeon)."]}}